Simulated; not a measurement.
{"fragment": "Ru(EtCp)2", "formula": "RuC14H18", "covered_by": "NH*, 12 in the cell, or 7.5 a nm²", "abbreviations": {"EtCp": "ethylcyclopentadienyl, C7H9"}, "face": "Ru(0001)", "about": "Part of a network of reactions for the thermal atomic layer deposition of Ru on itself. The slab was cut from the crystal at rev-vdW-DF2's lattice (a = 2.711, c = 4.276 Å), and is 6.4 Å thick, with its lowest 50% of atoms held. In rev-vdW-DF2's tests of this slab with Cl, CO and an adatom, a finer k-mesh than the energies' moved an energy of adsorption by up to 0.01 eV (0.5%), a wider cell (where the site was the same) by 0.01 eV (0.6%), and more held layers by 0.07 eV (3.3%), where the percentages are of those energies' mean size.", "method": "Plane-wave PAW DFT in our DFT code. rev-vdW-DF2 made the structures and vibrations, from starts that learned potentials proposed, and r²SCAN+rVV10, optB88-vdW and RPBE are single points on those structures. optB88-vdW is close kin to rev-vdW-DF2, so their agreement shows little. RPBE has no dispersion, so it binds large fragments too weakly, to the slab and to each other. A star marks what is adsorbed. Energies are electronic, with no zero-point energy unless they say so. PET-MAD ran with D3 dispersion. The slab is Ru100, with its lowest 50 atoms held, in a cell of 1.59 nm² by 27.5 Å, with a dipole correction. Its k-mesh is 2×2 shifted for structures and 3×3 shifted for energies, which are extrapolated from a Gaussian smearing of 0.2 eV. Each energy had a search for lower electronic states. rev-vdW-DF2's also tested for a magnet, and the other methods have spin only where it found one. In a bond or a structure the slab's atoms are marked (s) and the layer's (l), and z is from the slab's highest atom under the layer alone. Atoms count as bonded within 1.22 times the sum of their covalent radii plus 0.1 Å, and hollows of different stacking aren't told apart. Wavenumbers are with the slab held still, so by the reduced mass the stretch of a bond to one of its atoms is too low, by up to about half where that atom is much the lighter. The layer is held still too, so the stretch of a heavy atom's bond to one of its light atoms can be several times too low. The layer's copies are spectators, and whatever the equation names is added to them. Every structure has that same count, which stay whole on the slab but are arranged anew, and its energy is taken against the layer alone, as its own search arranged it, which needn't be the lowest way. What is added can squeeze the spectators into the rest of a small cell, which can cost more than on a wide face at this coverage. Only a metal atom that is added, bare or in a complex, may bond to spectators, and not if one of its ligands is their like. Any other bond to one counts as another species, and so as another step. Whether such a layer would form, or last at a process's temperature, isn't tested here.", "the_layer_alone_in_rev-vdW-DF2": {"copies_by_their_bonds": {"N to 3 Ru": 12}}, "known_errors": ["Against 9 binding energies of H, O and small molecules on Ru, Rh and Ir, derived from measurements, the mean absolute error was 0.33 eV (29% of the mean size) in rev-vdW-DF2, 0.49 (43%) in r²SCAN+rVV10, 0.33 (29%) in optB88-vdW and 0.29 (25%) in RPBE. In rev-vdW-DF2, all of them were too strong. RPBE's error is mostly that of NH₃ and two alkanes, which it binds too weakly or not at all. In rev-vdW-DF2, 7 differences between them of over 0.2 eV (0.61 on average) were 25% off, and 100% had the right sign. So rev-vdW-DF2 missed our pass mark (0.2 eV and 25%, with differences under 50% off and 85% right in sign). Trends between faces are barely tested. No measured case had a halogen, a precursor or a large ligand, or was on Mo or a compound.", "In all 26 whole reactions that were checked against tabulated enthalpies (of metal halides, carbonyls and RuO₄), all four methods put the way from the gaseous precursor to the film too far uphill, by a mean 1.6 to 1.9 eV a molecule (47% to 57% of the mean size). Their spread doesn't show this error, and how it's shared among the steps is unknown.", "That check is of clean faces. Among spectators only two values were checked, water's binding among O on Ru and CO's barrier to burning among O on Rh (with 0.44 of a layer, against the measured 0.5), and the mean absolute error was 0.18 eV (20% of the mean size) in rev-vdW-DF2, 0.33 (37%) in r²SCAN+rVV10, 0.18 (21%) in optB88-vdW and 0.27 (30%) in RPBE. These are too few for a pass.", "A lower arrangement may exist. A fragment that is no step's reactant has seldom had such a start.", "Of 161 random states and tops on covered faces, a search twice as long from another seed found one lower by over 0.1 eV for 29 (18%), by 1.12 eV at most, and only a higher one for 25. It found one for 1 of the 2 that had none.", "In 14 random cases with no spin in the narrower cells, VASP's r²SCAN+rVV10 gave the saddles' heights over their two ends within 0.008 eV of this program's on average (1.0% of their mean size), and 0.04 eV at worst."], "search": "The learned potential PET-MAD relaxed 56 starts, and then 32 changes to the lowest. The starts brought the free molecule down onto the layer or into a hole in it, or took its poses from the clean face, so a lower form may lie behind a barrier. Another learned potential relaxed the lowest again. DFT relaxed 4 of the proposed structures.", "reaction": "Ru(EtCp)2(g) → Ru(EtCp)2*", "its_energy_eV": {"covered": {"rev-vdW-DF2": -1.08, "r²SCAN+rVV10": -1.32, "optB88-vdW": -1.33, "RPBE": 0.43, "range": "1.76 eV, 169% of their mean size (0.25 eV without RPBE)", "signs": "differ, but only by RPBE's"}, "clean": {"rev-vdW-DF2": -1.45, "r²SCAN+rVV10": -1.83, "optB88-vdW": -1.45, "RPBE": 0.58}}, "rise_from_the_clean_face_eV": {"rev-vdW-DF2": 0.37, "r²SCAN+rVV10": 0.51, "optB88-vdW": 0.12, "RPBE": -0.15, "range": "0.66 eV, 230% of their mean size (0.39 eV without RPBE)", "signs": "differ, but only by RPBE's"}, "in_rev-vdW-DF2": {"bonded": "it lies clear of the slab", "bonded_on_the_clean_face": "C to 1 Ru (×3); H to 1 Ru", "bonds_to_the_slab_Å": "none, and the nearest contact is 2.93 Å", "own_bonds_Å": {"C2–C6": 1.53, "Ru1–C9": 2.2, "C6–C9": 1.5, "Ru1–C10": 2.19, "C9–C10": 1.44, "Ru1–C12": 2.2, "C10–C12": 1.44, "Ru1–C14": 2.18, "C12–C14": 1.43, "Ru1–C16": 2.18, "C9–C16": 1.44, "C14–C16": 1.44, "C18–C22": 1.53, "Ru1–C25": 2.21, "C22–C25": 1.5, "Ru1–C26": 2.18, "C25–C26": 1.44, "Ru1–C28": 2.18, "C26–C28": 1.43, "Ru1–C30": 2.19, "C28–C30": 1.43, "Ru1–C32": 2.2, "C25–C32": 1.44, "C30–C32": 1.43}, "bader_charge_e": -0.05, "bader_charges_e": {"Ru1": 0.59, "C2": 0.02, "C6": 0.08, "C9": -0.09, "C10": -0.14, "C12": -0.13, "C14": -0.11, "C16": -0.12, "C18": 0.03, "C22": 0.06, "C25": -0.09, "C26": -0.12, "C28": -0.11, "C30": -0.11, "C32": -0.13}, "work_function_eV": {"the_layer_alone": 3.21, "with_it": 3.28}, "wavenumbers_cm-1": "28 31 40 48 59 65 69 89 101 108 134 164 189 214 248 261 296 330 366 369 399 412 418 443 464 575 582 591 598 629 637 767 770 789 799 802 818 821 826 845 854 878 885 888 894 966 969 1004 1008 1030 1034 1036 1038 1044 1048 1058 1065 1189 1193 1213 1214 1245 1250 1300 1304 1343 1346 1355 1356 1366 1368 1375 1381 1422 1424 1436 1438 1445 1450 1457 1458 2863 2880 2924 2925 2933 2950 2989 2993 3002 3003 3077 3093 3095 3120 3123 3130 3133 3141", "to_the_nearest_spectators_Å": ["H24–H(l) 2.24", "H5–H(l) 2.39", "H21–H(l) 2.41"], "structure_Å": "Ru1 0.00 0.00 4.91; C2 -1.33 -3.46 4.03; H3 -2.02 -2.61 4.16; H4 -1.88 -4.39 4.22; H5 -1.02 -3.46 2.97; C6 -0.13 -3.33 4.97; H7 -0.47 -3.36 6.02; H8 0.53 -4.21 4.83; C9 0.68 -2.08 4.75; C10 0.89 -1.42 3.49; H11 0.47 -1.69 2.53; C12 1.80 -0.33 3.70; H13 2.16 0.35 2.93; C14 2.15 -0.31 5.10; H15 2.83 0.39 5.58; C16 1.46 -1.39 5.74; H17 1.52 -1.65 6.79; C18 1.08 3.48 4.01; H19 1.40 4.27 3.31; H20 1.26 3.84 5.04; H21 1.71 2.60 3.84; C22 -0.39 3.12 3.78; H23 -0.54 2.87 2.72; H24 -1.02 4.01 3.98; C25 -0.90 2.00 4.63; C26 -0.62 1.77 6.03; H27 0.05 2.36 6.64; C28 -1.39 0.64 6.47; H29 -1.40 0.23 7.47; C30 -2.14 0.16 5.35; H31 -2.83 -0.68 5.36; C32 -1.84 0.99 4.22; H33 -2.27 0.90 3.22; H(l) -0.47 5.24 2.20; H(l) -0.51 -5.71 2.34; H(l) 3.46 2.95 2.22"}, "notes": ["Ru(EtCp)2* is bound differently on the clean face (C to 1 Ru (×3); H to 1 Ru), so the two faces' values are of unlike states."], "run_times": ["a search for a fragment's layers with the learned potential PET-MAD (162 atoms): 2,599 s on 16 vCPUs (AMD EPYC).", "anneals by molecular dynamics, and relaxations with a learned potential, and not DFT (124 atoms): 93 s on one shared H100.", "relaxations with a learned potential, and not DFT, 2 runs (124 to 157 atoms): 1 to 2 s each on one shared H100.", "rev-vdW-DF2 relaxation of a slab in our DFT code, 8 runs (124 to 157 atoms): 105 to 1,027 s each on 16 vCPUs (AMD EPYC).", "rev-vdW-DF2 single point on a slab in our DFT code, with a search for lower electronic states, 3 runs (124 atoms): 66 to 900 s each on 16 vCPUs (AMD EPYC).", "a search for a fragment's poses with the learned potential PET-MAD (133 atoms): 593 s on 16 vCPUs (AMD EPYC).", "a search for a fragment's poses among spectators with the learned potential PET-MAD, 2 runs (157 atoms): 578 to 604 s each on 16 vCPUs (AMD EPYC, Intel Xeon).", "r²SCAN+rVV10 single point on a slab in our DFT code, with a search for lower electronic states, 2 runs (124 to 157 atoms): 358 to 533 s each on 16 vCPUs (AMD EPYC).", "optB88-vdW single point on a slab in our DFT code, with a search for lower electronic states, 2 runs (124 to 157 atoms): 111 to 205 s each on 16 vCPUs (AMD EPYC).", "RPBE single point on a slab in our DFT code, with a search for lower electronic states, 2 runs (124 to 157 atoms): 78 to 134 s each on 16 vCPUs (AMD EPYC).", "a run of our DFT code that needed more memory (157 atoms): 381 s on 16 vCPUs (AMD EPYC).", "rev-vdW-DF2 single point on a slab in our DFT code, with a search for lower electronic states (157 atoms): 479 s on 32 vCPUs (AMD EPYC).", "rev-vdW-DF2 force constants of an adsorbate by finite differences in our DFT code, 6 runs (157 atoms): 1,698 to 2,007 s each on 16 vCPUs (AMD EPYC)."]}